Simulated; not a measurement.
{"material": "amorphous SiO₂/largely crystalline HfO₂ with an oxide layer of 50% La and 50% Mo", "family": "dipole layers between amorphous silica and largely crystalline hafnia", "design": {"dopant": "La", "codopant": "Mo", "share": 50}, "added_cations_1e14_per_cm2": {"La": 3.63, "Mo": 3.63}, "method": "Learned potentials made this structure. NEP89 quenched the two films, and PET-MAD relaxed them, and then, with every mass set to 25 u, melted the middle of the stack at 5000 K, held it at 3200 K for 4.5 ps, cooled it to 1400 K in 9 ps and then to 100 K, and relaxed it. r²SCAN at 500 eV (PAW, Γ point, dipole correction) then relaxed it for up to 12 steps, towards 0.12 eV/Å. Atoms tagged 0 stayed where the potentials put them, and those tagged 2 moved as one body. The undoped stacks' and crystalline oxides' values were calculated beforehand in the DFT code, with the same PAW files. A threshold shift is the vacuum step of a blank, which is the same stack with a layer of HfO₂, less this stack's.", "check_against_measurements": "This method missed its check: for six elements, differences between mean shifts were 0.32 V off, where 0.25 was allowed and predicting no change gives 0.44. That supports a large change's direction, and not its size. The other quantities are unchecked. No measured shift was compared for Mo.", "limits": "There is no silicon channel, gate metal or fixed charge, and the layer was put at the interface by hand. The potentials have no explicit long-range electrostatics. PET-MAD's energies favour large dipoles more than r²SCAN's do, so it probably exaggerates differences between layers. The slab's free faces can set its gap. The melt's height is fixed by an assumed volume for each oxide, which the added thickness mostly repeats.", "note": "This is one small glass. Its step scatters from glass to glass by 0.6 to 1.2 V, depending on the layer, so only the mean of many is a prediction. A state's shares are as the DFT code divides it among the atoms, and another division would give other shares.", "zero_of_the_shifts": "The blank only adds HfO₂ to HfO₂, which should shift nothing, yet its vacuum step lies 0.26 ± 0.05 V from that of the stack with no layer, for an unknown cause. So the zero of these shifts is unsure by about that much, and those from the blank were mostly more negative than the measured ones.", "threshold_shift_of_all_cells_V": {"mean": -0.446, "standard_error": 0.066, "cells": 127, "mean_from_the_stack_with_no_layer": -0.179}, "r2SCAN": {"vacuum_step_hafnia_less_silica_eV": -1.164, "slab_gap_eV": 2.371, "highest_filled_state_shares": {"Si": 0.0, "O": 0.95, "Hf": 0.05, "Mo": 0.0, "La": 0.0}, "lowest_empty_state_shares": {"Si": 0.0, "O": 0.4, "Hf": 0.01, "Mo": 0.56, "La": 0.02}, "threshold_shift_V": -0.631, "largest_force_left_eV_per_angstrom": 0.092, "dopants": {"La": {"effective_coordination_number": 5.52, "oxygen_bond_angstrom": 2.452, "share_of_its_oxygens_on_Si": 0.55, "share_of_its_oxygens_on_Hf": 0.36}, "Mo": {"effective_coordination_number": 4.09, "oxygen_bond_angstrom": 1.801, "share_of_its_oxygens_on_Si": 0.11, "share_of_its_oxygens_on_Hf": 0.61}}, "Si_O_Si_bridges": 42, "oxygens_on_one_Si": 12, "O_O_bonds": 0}, "structure_from_the_learned_potentials": {"cell_angstrom": [10.5, 10.5, 30.0], "elements": "Si O O Si O O Si O O O O O O O O O O O Si Si O Si O O O O Si Si O O Si O O Si Si O Si O Si Si O O O O Si Si O O O O O O O Si Si O O O Si Si Si O O Si O O O Si O O O Si O O O O Hf O O O O Hf O O O O Hf O O O O O O Hf O Hf O O Hf O O O O Hf Hf Hf Hf Hf O Hf Hf Hf Hf O Hf Hf Hf O Hf O O O O Hf O Hf O O O O O O O O O O Hf O O Hf O Hf O O Mo O O O La Mo O O Mo O O O O O La La O O O O O O O O Mo La", "tags": "00100110100011011001000010011011101100100111100001101101110010010111010111121121111211222212122221221222112121112122112211122111221212221122211211111111111111111111111111", "positions_angstrom": [[9.808, 4.388, 5.97], [6.827, 3.411, 7.764], [6.918, 4.895, 16.489], [0.954, 9.727, 6.418], [6.502, 7.398, 5.422], [4.892, 6.621, 9.819], [2.931, 4.459, 9.082], [2.878, 5.903, 8.326], [8.684, 7.457, 9.7], [0.759, 0.532, 5.432], [5.803, 4.938, 5.974], [9.678, 7.114, 7.426], [0.288, 4.1, 12.394], [3.741, 6.538, 14.415], [9.866, 4.404, 7.585], [3.222, 8.478, 9.111], [9.199, 9.035, 11.535], [4.779, 7.23, 7.259], [6.358, 0.833, 6.406], [10.209, 10.154, 10.83], [8.28, 4.0, 5.576], [10.03, 7.358, 5.862], [0.396, 3.266, 5.477], [7.738, 0.859, 7.304], [6.517, 4.374, 10.184], [0.888, 8.255, 5.736], [6.811, 3.658, 6.168], [8.73, 7.491, 11.293], [3.518, 7.332, 11.861], [4.859, 0.7, 7.122], [0.003, 4.132, 9.092], [9.847, 6.647, 12.091], [7.391, 4.198, 12.745], [3.263, 0.778, 7.556], [5.812, 3.338, 9.104], [3.152, 4.863, 10.671], [3.914, 7.117, 8.602], [10.159, 9.804, 7.44], [4.616, 1.218, 11.214], [6.037, 6.415, 6.617], [4.265, 3.652, 8.583], [3.226, 3.82, 14.154], [5.515, 1.944, 9.986], [1.569, 3.633, 8.861], [4.155, 6.056, 11.146], [0.844, 1.93, 6.282], [7.196, 6.24, 7.776], [6.655, 10.052, 5.424], [10.175, 5.834, 5.296], [2.124, 8.646, 13.585], [0.41, 5.47, 10.089], [2.39, 1.992, 6.845], [1.227, 9.61, 10.386], [2.77, 7.233, 13.319], [7.415, 8.677, 5.819], [9.918, 7.876, 20.735], [9.536, 3.269, 10.031], [3.011, 0.711, 9.14], [9.21, 0.554, 7.951], [8.287, 7.394, 8.194], [0.476, 5.586, 11.698], [6.299, 2.237, 5.561], [8.869, 8.301, 5.174], [2.803, 9.792, 9.948], [10.222, 1.77, 7.482], [7.358, 6.67, 11.652], [3.935, 10.147, 11.094], [6.754, 5.133, 11.622], [7.6, 8.695, 7.461], [9.294, 0.306, 9.593], [2.43, 9.941, 7.086], [8.393, 4.173, 16.57], [6.234, 5.956, 21.23], [7.722, 8.327, 19.559], [0.924, 2.392, 14.256], [6.237, 9.074, 24.814], [4.81, 1.02, 16.778], [9.578, 5.177, 17.179], [2.738, 9.076, 24.816], [2.749, 5.45, 21.181], [2.615, 7.9, 20.67], [6.165, 4.144, 18.582], [8.072, 0.424, 19.02], [4.483, 6.671, 22.812], [8.861, 3.199, 15.41], [2.528, 4.536, 17.188], [4.481, 2.673, 24.388], [9.735, 6.635, 24.773], [0.985, 9.395, 23.003], [2.735, 3.822, 24.826], [6.205, 2.766, 20.156], [6.232, 1.38, 24.759], [9.364, 2.814, 20.613], [2.735, 0.01, 23.283], [0.977, 1.425, 22.803], [6.237, 0.011, 23.286], [4.481, 1.42, 22.802], [4.84, 8.36, 19.626], [9.736, 0.015, 23.289], [9.737, 9.078, 24.821], [9.738, 5.42, 21.077], [4.486, 9.393, 22.997], [7.985, 1.424, 22.807], [4.487, 7.927, 24.393], [0.938, 5.93, 17.245], [7.973, 1.523, 20.739], [0.982, 2.673, 24.393], [9.589, 4.162, 19.303], [6.23, 3.822, 24.816], [1.06, 6.568, 20.588], [9.634, 9.464, 19.564], [8.086, 6.69, 20.715], [7.988, 7.927, 24.393], [6.165, 0.259, 21.051], [6.233, 5.262, 23.292], [2.734, 5.262, 23.298], [4.371, 6.565, 20.619], [0.038, 0.741, 11.968], [0.986, 7.929, 24.398], [9.733, 1.382, 24.764], [8.19, 3.148, 17.905], [4.506, 0.481, 18.97], [3.083, 2.814, 19.688], [9.735, 5.265, 23.299], [7.988, 6.673, 22.811], [2.963, 9.489, 19.539], [0.942, 5.002, 19.16], [3.021, 0.243, 21.094], [7.986, 4.147, 23.006], [7.989, 9.396, 23.0], [9.716, 9.463, 17.419], [2.735, 6.634, 24.769], [0.474, 2.686, 18.204], [2.731, 1.38, 24.754], [0.984, 4.148, 23.011], [6.238, 6.631, 24.764], [6.282, 9.689, 19.148], [0.982, 7.414, 18.577], [4.48, 4.144, 23.001], [7.983, 2.676, 24.393], [9.732, 3.824, 24.825], [4.493, 1.615, 20.692], [2.854, 9.338, 17.421], [0.981, 6.676, 22.815], [1.063, 9.226, 16.98], [6.311, 9.213, 14.211], [8.029, 0.771, 13.916], [1.046, 10.008, 18.99], [8.958, 2.475, 12.128], [1.489, 4.01, 13.975], [0.885, 5.017, 15.237], [5.217, 5.394, 12.201], [6.256, 0.39, 14.026], [2.752, 1.723, 17.09], [3.449, 1.96, 11.986], [5.133, 2.885, 17.423], [7.866, 5.279, 19.286], [9.456, 0.123, 21.154], [8.564, 1.06, 16.499], [2.27, 0.397, 13.431], [1.008, 7.652, 16.085], [4.358, 0.588, 14.775], [4.784, 5.431, 19.019], [0.988, 10.438, 15.727], [6.428, 1.564, 15.589], [1.699, 5.96, 12.795], [5.864, 0.905, 12.279], [6.218, 10.132, 17.234], [2.209, 3.021, 18.129], [5.249, 4.934, 14.706]]}, "structure_after_r2SCAN": {"cell_angstrom": [10.5, 10.5, 30.0], "elements": "Si O O Si O O Si O O O O O O O O O O O Si Si O Si O O O O Si Si O O Si O O Si Si O Si O Si Si O O O O Si Si O O O O O O O Si Si O O O Si Si Si O O Si O O O Si O O O Si O O O O Hf O O O O Hf O O O O Hf O O O O O O Hf O Hf O O Hf O O O O Hf Hf Hf Hf Hf O Hf Hf Hf Hf O Hf Hf Hf O Hf O O O O Hf O Hf O O O O O O O O O O Hf O O Hf O Hf O O Mo O O O La Mo O O Mo O O O O O La La O O O O O O O O Mo La", "tags": "00100110100011011001000010011011101100100111100001101101110010010111010111121121111211222212122221221222112121112122112211122111221212221122211211111111111111111111111111", "positions_angstrom": [[9.808, 4.388, 5.97], [6.827, 3.411, 7.764], [6.961, 5.198, 16.207], [0.954, 9.727, 6.418], [6.502, 7.398, 5.422], [4.897, 6.633, 9.814], [2.939, 4.468, 9.1], [2.878, 5.903, 8.326], [8.665, 7.526, 9.692], [0.759, 0.532, 5.432], [5.803, 4.938, 5.974], [9.678, 7.114, 7.426], [0.366, 4.201, 12.169], [3.487, 6.698, 14.432], [9.866, 4.404, 7.585], [3.214, 8.477, 9.102], [9.18, 9.076, 11.541], [4.779, 7.23, 7.259], [6.358, 0.833, 6.406], [10.196, 10.174, 10.815], [8.28, 4.0, 5.576], [10.03, 7.358, 5.862], [0.396, 3.266, 5.477], [7.738, 0.859, 7.304], [6.454, 4.408, 10.168], [0.888, 8.255, 5.736], [6.811, 3.658, 6.168], [8.657, 7.554, 11.282], [3.596, 7.403, 11.854], [4.859, 0.7, 7.122], [-0.003, 4.168, 9.087], [9.748, 6.645, 12.033], [7.505, 4.27, 12.619], [3.263, 0.778, 7.556], [5.814, 3.354, 9.084], [3.153, 4.91, 10.682], [3.914, 7.117, 8.602], [10.159, 9.804, 7.44], [4.612, 1.246, 11.083], [6.037, 6.415, 6.617], [4.265, 3.652, 8.583], [3.172, 3.872, 13.931], [5.542, 1.913, 9.867], [1.567, 3.65, 8.904], [4.174, 6.088, 11.16], [0.844, 1.93, 6.282], [7.196, 6.24, 7.776], [6.655, 10.052, 5.424], [10.175, 5.834, 5.296], [2.042, 8.818, 13.36], [0.373, 5.6, 9.948], [2.39, 1.992, 6.845], [1.219, 9.623, 10.368], [2.682, 7.384, 13.214], [7.415, 8.677, 5.819], [9.868, 8.185, 20.394], [9.534, 3.33, 10.04], [3.009, 0.714, 9.134], [9.21, 0.554, 7.951], [8.287, 7.394, 8.194], [0.451, 5.722, 11.548], [6.299, 2.237, 5.561], [8.869, 8.301, 5.174], [2.797, 9.788, 9.941], [10.222, 1.77, 7.482], [7.267, 6.76, 11.604], [3.952, 10.164, 11.059], [6.738, 5.188, 11.594], [7.6, 8.695, 7.461], [9.282, 0.306, 9.579], [2.43, 9.941, 7.086], [8.402, 4.423, 16.23], [6.188, 6.254, 20.85], [7.658, 8.639, 19.229], [0.798, 2.538, 14.048], [6.19, 9.43, 24.439], [4.817, 1.402, 16.464], [9.573, 5.432, 16.847], [2.692, 9.432, 24.441], [2.724, 5.794, 20.798], [2.56, 8.235, 20.287], [6.169, 4.5, 18.251], [8.03, 0.73, 18.67], [4.437, 7.027, 22.436], [8.871, 3.435, 15.078], [2.554, 4.861, 16.839], [4.435, 3.029, 24.013], [9.688, 6.991, 24.398], [0.939, 9.752, 22.628], [2.688, 4.178, 24.45], [6.162, 3.089, 19.765], [6.186, 1.736, 24.384], [9.322, 3.138, 20.258], [2.689, 0.367, 22.907], [0.931, 1.781, 22.428], [6.191, 0.367, 22.911], [4.434, 1.776, 22.427], [4.78, 8.696, 19.246], [9.69, 0.371, 22.914], [9.69, 9.434, 24.445], [9.707, 5.739, 20.702], [4.44, 9.75, 22.622], [7.939, 1.78, 22.431], [4.44, 8.283, 24.017], [0.924, 6.215, 16.874], [7.934, 1.852, 20.367], [0.936, 3.029, 24.018], [9.587, 4.471, 18.945], [6.183, 4.178, 24.44], [1.022, 6.889, 20.213], [9.573, 9.765, 19.24], [8.049, 7.003, 20.351], [7.941, 8.283, 24.018], [6.117, 0.591, 20.679], [6.187, 5.618, 22.916], [2.687, 5.618, 22.923], [4.336, 6.907, 20.237], [0.044, 0.777, 11.925], [0.939, 8.285, 24.022], [9.687, 1.739, 24.388], [8.18, 3.424, 17.574], [4.472, 0.822, 18.587], [3.081, 3.157, 19.328], [9.689, 5.621, 22.924], [7.942, 7.029, 22.435], [2.906, 9.819, 19.167], [0.947, 5.301, 18.796], [2.983, 0.585, 20.713], [7.939, 4.503, 22.63], [7.943, 9.752, 22.625], [9.613, 9.674, 17.128], [2.689, 6.99, 24.394], [0.463, 2.992, 17.859], [2.685, 1.736, 24.378], [0.938, 4.505, 22.636], [6.192, 6.988, 24.388], [6.239, 10.005, 18.79], [0.903, 7.71, 18.22], [4.434, 4.5, 22.625], [7.937, 3.032, 24.017], [9.686, 4.18, 24.45], [4.454, 1.942, 20.331], [2.752, 9.569, 17.076], [0.935, 7.032, 22.44], [0.959, 9.456, 16.67], [6.168, 9.299, 14.02], [8.046, 0.73, 13.851], [0.974, 10.305, 18.644], [9.027, 2.59, 12.228], [1.448, 4.129, 13.765], [0.814, 5.181, 14.976], [5.216, 5.412, 12.227], [6.23, 0.476, 13.871], [2.745, 2.039, 16.752], [3.436, 2.03, 11.791], [5.063, 3.376, 16.96], [7.854, 5.6, 18.921], [9.404, 0.462, 20.797], [8.584, 1.272, 16.196], [2.224, 0.559, 13.268], [0.873, 7.914, 15.724], [4.344, 0.737, 14.592], [4.787, 5.811, 18.609], [0.826, 10.72, 15.468], [6.402, 1.89, 15.264], [1.643, 6.143, 12.629], [5.876, 1.022, 12.157], [6.206, 10.455, 16.88], [2.193, 3.349, 17.78], [4.993, 5.082, 14.86]]}, "run_times": ["melt and quench of 2 cells with the learned potential PET-MAD, 64 runs (170 atoms): 2,538 to 6,444 s each on 4 vCPUs (AMD EPYC, Intel Xeon).", "r²SCAN relaxation, 128 runs (170 atoms): 143 to 1,009 s each on 16 vCPUs (AMD EPYC, Intel Xeon).", "HSE06 single point, 4 runs (170 atoms): 505 to 1,265 s each on 16 vCPUs (AMD EPYC, Intel Xeon)."]}